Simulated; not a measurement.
{"formula": "Rb2Bi(ClO4)5", "space_group": "P-1", "property": "elastic stiffness", "method": {"name": "r²SCAN, from the stresses under strains of about 1% with the atoms relaxed, at 0 K", "program": "dft", "known_error": "In our tests of r²SCAN on semiconductors and insulators without moments, the bulk modulus was typically 6% from the measured one (167 crystals), and the shear modulus 4%, mostly too high (57)."}, "notes": ["The constants are the independent ones, in Voigt's notation, with x along a and y in the plane of a and b.", "The first three moduli are a polycrystal's, as Hill's means of Reuss's and Voigt's bounds, and they give the sound speeds and the Debye temperature. The hydrostatic bulk modulus is a single crystal's, in the limit of zero pressure. The minimum conductivity is Cahill's estimate of what vibrations alone would carry in the same solid fully disordered, at high temperature, and isn't the crystal's.", "An elastically stable crystal can still have unstable vibrations.", "The values leave out spin–orbit coupling.", "The remaining notes are on the crystal's structure and ground state.", "With spin–orbit coupling a gap in r²SCAN is usually too narrow, so it needn't be nearer the real one than the gap without."], "caution": "The crystal's structure or ground state is in some doubt; see the notes after the results.", "values": {"bulk_modulus_GPa": 15.3, "shear_modulus_GPa": 7.1, "young_modulus_GPa": 18.5, "poisson_ratio": 0.3, "elastically_stable": true, "elastic_constants_GPa": {"C11": 19.3, "C12": 10.4, "C13": 11.3, "C22": 28.0, "C23": 10.9, "C33": 29.0, "C44": 8.7, "C55": 7.6, "C66": 7.4, "C14": -0.3, "C15": 1.7, "C16": 0.5, "C24": 0.0, "C25": -0.2, "C26": 1.6, "C34": -0.1, "C35": -1.6, "C36": 3.7, "C45": 1.9, "C46": -0.9, "C56": 0.6}, "density_g_per_cm3": 3.35, "hydrostatic_bulk_modulus_GPa": 14.8, "bulk_modulus_bounds_GPa": [14.8, 15.7], "shear_modulus_bounds_GPa": [6.6, 7.7], "universal_anisotropy_index": 0.83, "bulk_over_shear_modulus": 2.14, "young_moduli_along_x_y_z_GPa": [12.3, 21.2, 18.9], "linear_compressibilities_along_x_y_z_per_TPa": [33.1, 17.7, 16.6], "longitudinal_sound_speed_km_per_s": 2.72, "transverse_sound_speed_km_per_s": 1.46, "mean_sound_speed_km_per_s": 1.63, "debye_temperature_K": 195, "minimum_lattice_thermal_conductivity_W_per_m_K": 0.5}, "structure": {"cell": {"a": 8.044, "b": 10.397, "c": 11.652, "alpha": 94.92, "beta": 110.3, "gamma": 104.35}, "sites": [["Rb", "2i", 0.0674, 0.3861, 0.2912], ["Rb", "2i", 0.408, 0.0344, 0.2646], ["Bi", "2i", 0.244, 0.2808, 0.7812], ["Cl", "2i", 0.0502, 0.7067, 0.0834], ["Cl", "2i", 0.1304, 0.8015, 0.4545], ["Cl", "2i", 0.2079, 0.9668, 0.8701], ["Cl", "2i", 0.4058, 0.3043, 0.5649], ["Cl", "2i", 0.487, 0.3969, 0.1417], ["O", "2i", -0.0025, 0.1894, 0.8439], ["O", "2i", 0.0133, 0.1294, 0.5987], ["O", "2i", 0.0171, 0.9176, 0.7874], ["O", "2i", 0.0285, 0.2868, 0.0452], ["O", "2i", 0.0324, 0.4224, 0.8924], ["O", "2i", 0.0581, 0.6679, 0.3749], ["O", "2i", 0.152, 0.7914, 0.5801], ["O", "2i", 0.2297, 0.0179, 0.9934], ["O", "2i", 0.2476, 0.7424, 0.1294], ["O", "2i", 0.285, 0.3831, 0.5811], ["O", "2i", 0.3018, 0.877, 0.4496], ["O", "2i", 0.3036, 0.0825, 0.8204], ["O", "2i", 0.3029, 0.8678, 0.8665], ["O", "2i", 0.3118, 0.5605, 0.8185], ["O", "2i", 0.3246, 0.2237, 0.4422], ["O", "2i", 0.4059, 0.3186, 0.0153], ["O", "2i", 0.4142, 0.2138, 0.6577], ["O", "2i", 0.4129, 0.6096, 0.4102], ["O", "2i", 0.4307, 0.3157, 0.2224], ["O", "2i", 0.4279, 0.5183, 0.1433]], "relaxed_in": "r²SCAN", "starting_structure": "a calculated one from the Materials Project"}, "ground_state": {"method": "r²SCAN", "program": "dft", "energy_above_hull_meV_per_atom": 132, "magnetic_order": "none"}, "notes_on_the_results": {"notes": ["The remaining notes are on the crystal's structure and ground state.", "The ground state's band edges weren't searched for again with spin–orbit coupling, so its gap with that may be too wide.", "Without spin–orbit coupling, a wide gap in r²SCAN of an oxide of Bi is typically within about 10% of the measured edge of absorption."]}, "run_times": {"this_property": ["r²SCAN relaxation in a fixed cell for the elastic constants, 13 runs (56 atoms, 24 k-points): from 59 s (4 steps) to 4.3 min (10 steps) on 16 vCPUs (Intel Xeon), summing to 29 min."]}}